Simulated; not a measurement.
{"formula": "CsB5O6(OH)4·2H2O", "space_group": "C2/c", "property": "orbital make-up of the electronic states", "method": {"name": "r²SCAN+rVV10, with Löwdin's projections of the states", "program": "our DFT code", "known_error": "In our tests on 61 crystals, our DFT code and VASP agreed within 0.05 eV on a centre and 1 point on a share nine times in ten, but another choice of orbitals often changes a share by 10 to 60% of itself, and typically moves a centre by 0.1 eV, or by 0.3 for an early metal's d and 0.7 for a metal's p."}, "notes": ["Our DFT code projects the states on free atoms' orbitals, made orthogonal by Löwdin's method, and our own script averages over energy, so counts and shares are approximate.", "A shell's centre is the mean energy of the middle 80% of its filled states, over all its element's atoms, and its marks are the means around their 10% and 90% points. Its count includes its share of the bonds, so a formally empty shell has one too.", "What a shell has below the lowest energy that is counted, as in the 2s bands of N, O and F, is left out, so its count can be short.", "Energies are from the valence-band top, and states are counted down to −12 eV, or −17 for Cs 5p. A shell may have gaps between its marks, so its centre is a mean and needn't be a level. Weight in a distant band can pull a mark far out, and the centre too.", "The shares of the highest filled and the lowest empty state are means over any states that are degenerate with them. Those within 0.3 eV can differ, since a flatter band nearby can outweigh that state.", "The empty d shell of Cs isn't projected on, so the other atoms' shares take in part of that weight.", "These states are calculated without spin–orbit coupling, which would split Cs 5p.", "The remaining notes are on the crystal's structure and ground state.", "The gap in r²SCAN+rVV10 is typically 20 to 30% too narrow, by our tests."], "caution": "Some of these results are doubtful; see the notes after them.", "values": {"filled_shells": {"Cs 5p": {"electrons_per_atom": 6.0, "centre_eV": -4.88, "lower_mark_eV": -5.2, "upper_mark_eV": -3.6}, "H 1s": {"electrons_per_atom": 0.4, "centre_eV": -6.09, "lower_mark_eV": -7.6, "upper_mark_eV": -3.3}, "B 2p": {"electrons_per_atom": 1.1, "centre_eV": -4.5, "lower_mark_eV": -7.2, "upper_mark_eV": -2.0}, "O 2p": {"electrons_per_atom": 4.9, "centre_eV": -2.74, "lower_mark_eV": -7.0, "upper_mark_eV": -0.5}}, "shares_within_0.3_eV_of_the_valence_band_top_percent": {"O 2p": 98, "B 2p": 1, "the rest": 1}, "shares_within_0.3_eV_of_the_conduction_band_bottom_percent": {"H 1s": 16, "O 2p": 2, "B 2p": 1, "the rest": 80}, "shares_of_the_highest_filled_state_percent": {"O 2p": 98, "B 2p": 1, "the rest": 1}, "shares_of_the_lowest_empty_state_percent": {"H 1s": 15, "O 2p": 1, "B 2p": 1, "the rest": 83}}, "structure": {"cell": {"a": 7.88, "b": 11.995, "c": 11.721, "beta": 93.92}, "sites": [["Cs", "4e", 0, 0.2203, 0.25], ["H", "8f", 0.1995, 0.0766, 0.5194], ["H", "8f", 0.1845, 0.516, 0.2477], ["H", "8f", 0.2235, 0.4426, 0.0686], ["H", "8f", 0.2044, 0.0946, 0.7438], ["B", "4e", 0, 0.7193, 0.25], ["B", "8f", 0.0697, 0.2138, 0.5569], ["B", "8f", 0.1282, 0.3633, 0.9309], ["O", "8f", 0.0362, 0.2932, 0.9963], ["O", "8f", 0.0904, 0.2083, 0.6731], ["O", "8f", 0.1227, 0.3535, 0.815], ["O", "8f", 0.1459, 0.1435, 0.4858], ["O", "8f", 0.2285, 0.4427, 0.9839], ["O", "8f", 0.2137, 0.4481, 0.2074]], "relaxed_in": "r²SCAN+rVV10", "starting_structure": "a measured one from the Crystallography Open Database"}, "ground_state": {"method": "r²SCAN+rVV10", "program": "our DFT code", "energy_above_hull_meV_per_atom": 2, "magnetic_order": "none"}, "notes_on_the_results": {"notes": ["The highest energy at which Cs 5p holds most of the states is −4.76 eV, and the next band begins 0.20 eV above that.", "The rest of the states lies in shells that aren't named, such as most elements' outer s, or in no orbital, as between the atoms. At the conduction-band bottom it is so large that the named shells are a poor description. Most metals' empty p shells aren't projected on, so their neighbours' counts and shares take in part of that weight.", "The remaining notes are on the crystal's structure and ground state.", "Its volume ends 6% smaller than in the measured structure from which it began. The calculation leaves out thermal and zero-point expansion."]}, "run_times": {"this_property": ["Our DFT code, r²SCAN+rVV10 single point with density of states (52 atoms, 48 k-points, 405-point k-mesh for the density of states): 1.7 min on 16 vCPUs (AMD EPYC)."]}}